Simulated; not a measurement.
{"formula": "Fe(SO4)F", "space_group": "C2/c", "property": "band gap and magnetic moments under pressure", "method": {"name": "r²SCAN+U (U = 2.5 eV on Fe), from cells of slightly less and more volume with the shape and atoms relaxed, at 0 K", "program": "dft", "known_error": "In our tests of r²SCAN on nine mostly stiff crystals without moments, the gap's dE/d ln V was on average 1.0 eV from the measured one and its dE/dP 7 meV per GPa, though a soft crystal's error per GPa can be many times that, and those tests say nothing of a magnet's slopes."}, "notes": ["The remaining notes are on the crystal's structure and ground state.", "In our tests on oxides, the gap in r²SCAN with a U missed measured ones by 0.5 eV on average, and was about as often too wide as too narrow.", "r²SCAN+U can choose the wrong magnetic order, or give one to a crystal that really has none."], "caution": "Some of these results are doubtful; see the notes after them.", "values": {"gap_slope_with_pressure_meV_per_GPa": 55.4, "gap_slope_with_log_volume_eV": -2.92, "least_direct_gap_slope_with_log_volume_eV": null, "log_moment_slope_with_log_volume": 0.01, "hydrostatic_bulk_modulus_GPa": 52.7}, "structure": {"cell": {"a": 7.344, "b": 7.092, "c": 7.334, "beta": 119.64}, "sites": [["Fe", "4c", 0.25, 0.25, 0], ["S", "4e", 0, 0.1351, 0.25], ["O", "8f", 0.0975, 0.259, 0.1618], ["O", "8f", 0.1616, 0.0173, 0.4186], ["F", "4e", 0, 0.6665, 0.25]], "relaxed_in": "r²SCAN+U (U = 2.5 eV on Fe)", "starting_structure": "a calculated one from the Materials Project"}, "ground_state": {"method": "r²SCAN+U", "program": "dft", "energy_above_hull_meV_per_atom": 0, "band_gap_eV": 2.73, "magnetic_order": "antiferromagnetic"}, "notes_on_the_results": {"notes": ["With 2% less and more volume (steps of 0.02 in ln V), and the shape and atoms relaxed, in the same magnetic order, the pressure changes by +1.15 and −0.96 GPa, which is a bulk modulus of 52.7 GPa. Each 1% of volume changes a by 0.01%, b by 0.76% and c by 0.21%, and the angles too.", "The r²SCAN+U gap changes by +55 meV when squeezed and by −61 meV when stretched, so dE/d ln V is −2.92 eV and dE/dP is 55.4 meV per GPa.", "The least direct gap changes by +49 meV when squeezed and by −66 meV when stretched. Those make no single slope. The squeezed side alone gives a dE/d ln V of −2.44 eV and the stretched side −3.32, and neither counts as a result.", "The integral of the spin density's size, which is 0.68 μB per atom, changes by −0.03% when squeezed and by +0.02% when stretched, so d ln m/d ln V is 0.01."]}, "run_times": {"this_property": ["r²SCAN+U relaxation in a fixed cell, 7 runs (28 atoms, 120 k-points, spin-polarised): from 19 s (1 step) to 54 s (5 steps) on 16 vCPUs, summing to 4.4 min.", "r²SCAN+U single point with band energies, 3 runs (28 atoms, 120 k-points, spin-polarised): from 20 s (bands at 29 k-points) to 29 s (bands at 57 k-points) on 16 vCPUs (AMD EPYC), summing to 74 s.", "Together these used 90 vCPU-minutes."]}}